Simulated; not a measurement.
{"formula": "PtSn2", "space_group": "Fm-3m", "property": "phonon spectrum", "method": {"name": "harmonic phonons by finite displacements in r²SCAN", "program": "The DFT code for the forces and phonopy 4.13 for the interpolation, with our own scripts for the force constants and sums", "known_error": "In our tests on crystals that r²SCAN makes metals without moments, the entropy at 298 K was typically 2% from the measured one and at worst 13% too low (13 crystals), the highest optical frequency at Γ, without any longitudinal shift, typically 4% and at worst 14% (14), and the zone's boundary wasn't tested."}, "notes": ["The force constants are from frozen waves at 6 distinct wavevectors, on a superlattice that is at least 12 Å across.", "The electrons are smeared by 0.15 eV, which weakens any anomaly that comes from the Fermi surface.", "The sums over the modes are given whether or not the crystal survives to each temperature, and leave out anharmonicity, thermal expansion and the electrons' part.", "The k-points can move a metal's low modes far: in our tests a denser mesh raised one by half in one metal, and made a large imaginary one real in another.", "An instability that the Fermi surface causes between the calculated wavevectors could be missed, as could a weak one to a uniform strain.", "The Debye temperature is that of a Debye spectrum with the same mean frequency, and can lie far from the usual one, which rests on the sound waves.", "The dispersion's lines are in the reciprocal axes of the conventional cell, and run from Γ up to the wave that doubles the primitive cell. A point with * is interpolated, which is least sure for the lowest branches, and can make a real mode imaginary.", "The values leave out spin–orbit coupling."], "values": {"has_imaginary_modes": false, "highest_frequency_cm-1": 181, "optical_frequencies_at_gamma_cm-1": [129, 129, 129, 145, 145, 145], "frequencies_at_zone_boundary_cm-1": {"L": [50, 50, 89, 120, 120, 138, 144, 144, 152], "X": [67, 67, 80, 86, 86, 97, 165, 165, 181]}, "dispersion_cm-1": {"(ζ, 0, 0)": {"ζ = 0": [0, 0, 0, 129, 129, 129, 145, 145, 145], "ζ = 1/4*": [21, 21, 44, 123, 123, 136, 140, 149, 149], "ζ = 1/2": [40, 40, 74, 112, 112, 122, 154, 156, 156], "ζ = 3/4*": [56, 56, 91, 95, 97, 97, 163, 163, 174], "ζ = 1": [67, 67, 80, 86, 86, 97, 165, 165, 181]}, "(ζ, ζ, 0)": {"ζ = 0": [0, 0, 0, 129, 129, 129, 145, 145, 145], "ζ = 1/4*": [31, 32, 58, 119, 129, 133, 138, 148, 153], "ζ = 1/2": [55, 58, 84, 101, 121, 139, 144, 146, 162], "ζ = 3/4*": [68, 78, 83, 86, 98, 113, 158, 159, 172], "ζ = 1": [67, 67, 80, 86, 86, 97, 165, 165, 181]}, "(ζ, ζ, ζ)": {"ζ = 0": [0, 0, 0, 129, 129, 129, 145, 145, 145], "ζ = 1/8*": [19, 19, 39, 126, 128, 128, 145, 145, 149], "ζ = 1/4*": [35, 35, 69, 126, 126, 126, 144, 144, 153], "ζ = 3/8*": [46, 46, 85, 122, 122, 133, 144, 144, 153], "ζ = 1/2": [50, 50, 89, 120, 120, 138, 144, 144, 152]}}, "density_of_states": {"bin_width_cm-1": 10, "percent_of_modes": [0, 0, 1, 2, 4, 6, 7, 5, 12, 5, 6, 7, 6, 6, 10, 12, 9, 2, 0]}, "mean_frequency_cm-1": 111, "mean_frequency_by_element_cm-1": {"Pt": 87, "Sn": 123}, "debye_temperature_of_the_mean_frequency_K": 213, "widest_gap_cm-1": 0, "zero_point_energy_meV_per_atom": 20.6, "vibrational_free_energy_meV_per_atom": {"50 K": 20, "100 K": 13, "200 K": -14, "298 K": -53, "600 K": -217, "1000 K": -495}, "vibrational_entropy_J_per_K_mol_atoms": {"50 K": 6.7, "100 K": 18.0, "200 K": 33.3, "298 K": 42.9, "600 K": 60.1, "1000 K": 72.7}, "isochoric_heat_capacity_J_per_K_mol_atoms": {"50 K": 11.9, "100 K": 20.0, "200 K": 23.5, "298 K": 24.3, "600 K": 24.8, "1000 K": 24.9}, "isochoric_specific_heat_at_298_K_J_per_g_K": 0.168, "mean_on_site_force_constant_N_per_m": {"Pt": 100, "Sn": 115}, "rms_displacement_along_one_axis_at_298_K_Å": {"Pt": 0.093, "Sn": 0.087}, "rms_displacement_along_one_axis_at_0_K_Å": {"Pt": 0.034, "Sn": 0.037}}, "structure": {"cell": {"a": 6.48}, "sites": [["Pt", "4a", 0, 0, 0], ["Sn", "8c", 0.25, 0.25, 0.25]], "relaxed_in": "r²SCAN", "starting_structure": "a measured one from the Crystallography Open Database"}, "ground_state": {"method": "r²SCAN", "program": "dft", "energy_above_hull_meV_per_atom": 0, "magnetic_order": "none"}, "notes_on_the_results": {"notes": ["The zone's boundary is listed only where a wave doubles the cell. The softest mode there has 68% of its kinetic energy on Pt and 32% on Sn, and moves the atoms mostly across the wavevector. Pt moves furthest.", "The spectrum has no gap wider than 6 cm⁻¹."]}, "run_times": {"this_property": ["r²SCAN single point (3 atoms, 3,456 k-points): 8 s on 4 vCPUs (Intel Xeon).", "r²SCAN single point, 9 runs: from 45 s (3 atoms, 3,456 k-points) to 2.8 min (12 atoms, 864 k-points) on 16 vCPUs, summing to 15 min.", "phonopy, phonon spectrum and thermal properties from given force constants (3 atoms): 2 s on 4 vCPUs (Intel Xeon).", "phonopy, phonon density of states from given force constants (3 atoms): 2 s on 4 vCPUs (Intel Xeon).", "phonopy, phonon dispersion from given force constants (3 atoms): 2 s on 4 vCPUs (Intel Xeon).", "Together these used 4.0 vCPU-hours."]}}